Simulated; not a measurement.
{"reaction": "[Mn(CH₂N₅)(H₂O)₅]⁺ ⇌ [Mn(CH₂N₅)(OH)(H₂O)₄] + H⁺", "what": "Loss of a proton from Mn(II) with 1 × 5-aminotetrazolate, at a net charge of +1", "ligand": {"name": "5-aminotetrazolate", "as_a_neutral_molecule": "CH₃N₅", "SMILES_without_its_movable_protons,_and_with_its_donors_numbered": "Nc1[n-:1][n:2][n:3][n:4]1"}, "about": "An equilibrium in water at 25 °C and infinite dilution, of the sort that decides what wet etches, cleans and polishes dissolve and keep in solution. A complex here has one central atom, and is given in its lowest form found, with whatever number of bound waters that has. Ions and ligands are crossed to fill series, so many of these species would really precipitate, polymerise or react further, or form too slowly to be seen, and none of that is considered.", "series": ["Loss of a proton from M(II) with 1 × 5-aminotetrazolate, at a net charge of +1", "Loss of a proton from Mn(II) with 1 × L, at a net charge of +1", "Loss of a proton from Mn(II) with n × 5-aminotetrazolate, at a net charge of +2 − n", "Loss of a proton from Mn(II) with 1 × 5-aminotetrazolate, at a net charge of q"], "method": {"solvent": "There are two models of the water, both inside a continuum. The fuller one gives each solute 12 explicit outer waters, beyond any that are bound to its centre. The other has no outer waters. The continuum has no hydrogen bonds, and hydrates small or highly charged ions too weakly, so without outer waters a reaction that neutralises charge is often too favourable by many powers of ten.", "structures": "The learned potential OrbMol-v2, with a cheap continuum and corrections from DFT, searched the number of bound waters, the donors, the protons' places, the shape and the conformation. The lowest forms were then relaxed in B3LYP-D4 by PySCF, in C-PCM water with SMD's radii, with def2-SVP on H to F, def2-TZVP on heavier atoms (less the main groups' f functions), and diffuse functions on N, chalcogens and halogens. They were ranked by their free energy in ωB97M-V, the main method, less 8 kJ/mol for each bound water, which is our estimate of its gain from outer waters. The lowest was given outer waters, as were any close second and any likely form with one or two more bound waters, which may last only among outer ones. The lowest of those was then taken, by that method and the potential's vibrations, or by DFT's own where those were in doubt. It's used in every method. The model with no outer waters uses the form from which that cluster was begun, which needn't be its own lowest. Except under its clusters, a species is described below as it is with no outer waters.", "outer_waters": "The learned potential searched about 250 arrangements of the outer waters on that form, and B3LYP-D4 relaxed the whole of the likeliest cluster in which the solute keeps its protons and ligands. Its vibrations are from one-sided differences of DFT's forces, less the potential's estimate of their anharmonic error. A solute X has the chemical potential of X(H₂O)₁₂, less that of (H₂O)₁₂ at a twelfth of the liquid's concentration. One minimum so stands for the liquid's many arrangements. Bound waters may come off as it relaxes, which leaves more than 12 outer ones, and those further ones are subtracted at water's own chemical potential. The solute's conformation isn't searched again among the waters, so it may keep an inner hydrogen bond that they would really open. A free ligand, or an ion with only water's ligands, usually has the mean of two or three independent searches. Any CCSD(T) value with outer waters is ωB97M-V's, plus what CCSD(T) changes in the reaction without them, in which each proton is for this counted as H₃O⁺ less H₂O. There is none if a species has another form among the waters.", "free_energies": "All methods share the terms for nuclear motion: a rigid rotor with B3LYP-D4's unscaled harmonic vibrations, from differences of its forces, with Grimme's free-rotor entropy for modes under about 100 cm⁻¹. Small imaginary wavenumbers, which waters' nearly free turns often give, count as real. The terms include the spin's multiplicity and the symmetry number, which for a complex and its clusters is that of its donors on the nearest ideal polyhedron, halved if it's chiral and its ligand isn't. A linear complex has the whole molecule's, if that is larger. Other forms, conformers and orbital degeneracy aren't counted. Solutes are at 1 mol/L, and water is the pure liquid.", "energies": "Final energies are single points by PySCF, in the def2-TZVPD basis with density fitting, in SMD's continuum of water at 25 °C, with SMD18's radii for Br and I and at least 2 Å for each metal. Elements past Kr have def2's scalar-relativistic core potentials, and there is no other relativity, no spin–orbit coupling and no counterpoise correction. The second continuum is C-PCM, with 1.2 times the van der Waals radii (1.32 Å for H, and at least 2.4 Å for metals) and no surface tensions. The values in a vacuum are on the same structures. There most ions with two or more negative charges don't bind their last electrons, which only the basis holds in. Open shells are unrestricted. Several fillings of the centre's open shell were tried where its levels lie close.", "water": "With outer waters, a water molecule's chemical potential is the step from (H₂O)₁₂ to (H₂O)₁₃, by the means of about 16 searches of each. Without them, it's that of one molecule in the continuum, at 55.34 mol/L.", "protons": "With outer waters, the proton's chemical potential is calculated, as the step from (H₂O)₁₂ to H⁺(H₂O)₁₂. Without them it isn't calculated: its hydration free energy is −1112.5 kJ/mol, which Tissandier and colleagues derived from measurements (as given by Kelly, Cramer and Truhlar, J. Phys. Chem. B 111, 408).", "properties": "Charges, spins and Wiberg's bond orders are of ωB97M-V's orbitals in SMD, in intrinsic atomic orbitals that are built on the free atoms' Hartree–Fock orbitals. The frontier levels are that calculation's too, where the lowest empty one is often a diffuse state, and the dipole is about the centre of mass.", "tests": "Of 464 species that were searched again with twice the starts, 13 came out over 14 kJ/mol lower with outer waters, which is 2.5 powers of ten in a constant, and 13 as much higher. The largest fall was 25 kJ/mol. Of 925 searches of outer waters on ions that had several, 1 ended over 25 kJ/mol above their middle one, or the lower of two. Such a stray is left out, but wouldn't be noticed in a complex with a ligand, which nearly always has only one. In 189 reactions with no outer waters, ωB97M-V/def2-QZVPPD was 2.9 kJ/mol from the main method on average (4.2% of their free energies' mean size). In 189 reactions with no outer waters, ωB97M-V by Psi4 was 0.9 kJ/mol from the main method on average (1.3% of their free energies' mean size).", "runs": "The runs below include those on rival forms, whose warnings needn't apply to the forms that are used."}, "results": [{"model": "with 12 outer waters", "equation": "[Mn(CH₂N₅)(H₂O)₅]⁺ ⇌ [Mn(CH₂N₅)(OH)(H₂O)₄] + H⁺", "known_error": "Against 183 pKa values of complexes and oxoacids that were measured, or follow from measured constants, ωB97M-V's values with 12 outer waters were 1.6 powers of ten off on average (26% of their mean size), with a mean error of −0.3. The other methods' average misses were: PBE0-D3(BJ) 2.2, r²SCAN-D4 2.6, CCSD(T) 2.1 (on 81). Between like-charged cases that differ only in the ion or the ligand, the 1548 changes were off by 55% of their measured mean size, and 90% of the 1221 of a power of ten or more had the right sign. Within one oxidation state, the 563 changes were off by 80% of their measured mean size, and 85% of the 362 of a power of ten or more had the right sign. The check of ωB97M-V, whose marks were 2 powers of ten, 50% and 85%, was missed. For the 50 with this case's charges, the mean error was −0.1, with a standard deviation of 2.5. For the 6 with this ion, the mean error was −0.4, with a standard deviation of 2.2. Too few have this ligand to give an error for those.", "scatter": "Independent searches of one solute's outer waters scatter by about 6 kJ/mol, which here is a standard deviation of about 1.4 in the value.", "pKa": {"ωB97M-V": 9.5, "PBE0-D3(BJ)": 7.7, "r²SCAN-D4": 7.0}, "agreement": "The 3 methods agree in sign, and span 2.5, or 26% of ωB97M-V's value. They share the structures and the model of the water, whose errors aren't in that spread."}, {"model": "with no outer waters", "equation": "[Mn(CH₂N₅)(H₂O)₅]⁺ ⇌ [Mn(CH₂N₅)(OH)(H₂O)₄] + H⁺", "known_error": "Against 184 pKa values of complexes and oxoacids that were measured, or follow from measured constants, ωB97M-V's values with no outer waters were 3.7 powers of ten off on average (61% of their mean size), with a mean error of −1.6. The other methods' average misses were: PBE0-D3(BJ) 3.7, r²SCAN-D4 3.6, LC-ωPBE-D3(BJ) 3.8, CCSD(T) 4.3 (on 98). Between like-charged cases that differ only in the ion or the ligand, the 1583 changes were off by 91% of their measured mean size, and 87% of the 1256 of a power of ten or more had the right sign. Within one oxidation state, the 564 changes were off by 118% of their measured mean size, and 85% of the 363 of a power of ten or more had the right sign. The check of ωB97M-V, whose marks were 2 powers of ten, 50% and 85%, was missed. For the 50 with this case's charges, the mean error was −2.6, with a standard deviation of 3.1. For the 6 with this ion, the mean error was −0.8, with a standard deviation of 2.0. Too few have this ligand to give an error for those.", "pKa": {"ωB97M-V": 11.7, "PBE0-D3(BJ)": 14.4, "r²SCAN-D4": 12.9, "LC-ωPBE-D3(BJ)": 14.6}, "agreement": "The 4 methods agree in sign, and span 2.9, or 25% of ωB97M-V's value. They share the structures and the model of the water, whose errors aren't in that spread.", "in_another_continuum": {"ωB97M-V in C-PCM": 10.0}}], "free_energy's_parts_kJ_per_mol": {"ωB97M-V energy in a vacuum": 1035.7, "ωB97M-V SMD solvation": 190.9, "the protons' cited hydration": -1112.5, "B3LYP-D4 nuclear motion, with spin and symmetry": -47.5, "total with no outer waters": 66.6, "ωB97M-V change to the model with outer waters": -12.3, "total with 12 outer waters": 54.3}, "species": [{"species": "[Mn(CH₂N₅)(H₂O)₅]⁺", "spin": "sextet", "spins_tried": ["sextet"], "ωB97M-V_⟨S²⟩": 8.752, "coordination_number": 6, "shape": "octahedral", "opposite_each_other": ["H₂O and H₂O", "H₂O and H₂O", "H₂O and ring N (like atom 2) of CH₂N₅"], "bonds_to_the_centre": [{"donor": "ring N (like atom 2) of CH₂N₅", "B3LYP-D4_lengths_Å": [2.192], "ωB97M-V_bond_orders": [0.2]}, {"donor": "H₂O", "B3LYP-D4_lengths_Å": [2.195, 2.228, 2.229, 2.255, 2.257], "ωB97M-V_bond_orders": [0.16, 0.14, 0.15, 0.14, 0.14]}], "ωB97M-V_charges_e": {"Mn": 1.46, "CH₂N₅": -0.78, "H₂O, on average": 0.06}, "ωB97M-V_spin_on_the_centre": 4.8, "most_positive_proton": {"on": "O", "ωB97M-V_charge_e": 0.436, "B3LYP-D4_bond_length_Å": 0.971}, "ωB97M-V_levels_eV": {"highest filled": -8.716, "lowest empty": 0.47}, "ωB97M-V_dipole_D": 14.75, "ωB97M-V_SMD_solvation_energy_kJ_per_mol": -360.8, "B3LYP-D4_zero_point_energy_kJ_per_mol": 456.3, "symmetry_number": 4, "searched": {"relaxations by the learned potential": 660, "constitutions ranked by DFT": 93, "forms that DFT began to relax": 14}, "other_forms": [{"form": "[Mn(CH₂N₅)(H₂O)₅]⁺", "spin": "sextet", "shape": "octahedral", "donors": {"ring N (like atom 1) of CH₂N₅": 1, "H₂O": 5}, "free_energy_above_it_with_no_outer_waters_kJ_per_mol": {"ωB97M-V": 2.7, "PBE0-D3(BJ)": 4.0, "r²SCAN-D4": 6.7, "LC-ωPBE-D3(BJ)": 3.7}}, {"form": "[Mn(CH₂N₅)(H₂O)₄]⁺", "spin": "sextet", "shape": "trigonal bipyramidal", "donors": {"ring N (like atom 1) of CH₂N₅": 1, "H₂O": 4}, "free_energy_above_it_with_no_outer_waters_kJ_per_mol": {"ωB97M-V": 15.5, "PBE0-D3(BJ)": 12.3, "r²SCAN-D4": 19.2, "LC-ωPBE-D3(BJ)": 10.7}}], "B3LYP-D4_harmonic_wavenumbers_cm⁻¹": "29 32 45 56 75 78 83 90 99 104 113 120 129 140 173 193 220 255 268 277 285 287 294 315 321 330 339 359 432 446 480 483 493 508 549 694 727 755 771 786 1057 1098 1107 1191 1249 1300 1466 1540 1573 1574 1575 1582 1582 1616 3442 3543 3551 3654 3753 3754 3756 3800 3801 3829 3830 3833", "B3LYP-D4_atoms_Å": "Mn 0.000 0.000 0.000; N 3.493 1.444 4.011; C 2.310 1.245 3.343; N 2.213 0.823 2.074; N 0.891 0.711 1.872; N 0.229 1.040 2.946; N 1.091 1.386 3.904; H 3.432 2.059 4.818; H 4.297 1.639 3.420; O -0.943 -0.604 -1.888; O -1.875 0.217 1.234; O 2.189 -0.212 -0.507; O -0.194 2.054 -0.844; O 0.008 -2.174 0.488; H -0.909 -0.005 -2.651; H -0.742 -1.488 -2.236; H -1.553 0.611 2.075; H -2.557 0.821 0.902; H 2.522 0.306 -1.257; H 2.616 0.171 0.296; H 0.000 2.178 -1.787; H 0.303 2.750 -0.384; H 0.852 -2.527 0.814; H -0.657 -2.462 1.134", "forms_compared_with_outer_waters": {"about": "Each is from its own search, and as DFT left it. Their free energies are by ωB97M-V and the learned potential's vibrations, and are unsure by about 10 kJ/mol. ", "forms": [{"form": "[Mn(CH₂N₅)(H₂O)₅]⁺", "spin": "sextet", "shape": "octahedral", "donors": {"ring N (like atom 2) of CH₂N₅": 1, "H₂O": 5}, "free_energy_kJ_per_mol": 0}, {"form": "[Mn(CH₂N₅)(H₂O)₅]⁺", "spin": "sextet", "shape": "octahedral", "donors": {"ring N (like atom 1) of CH₂N₅": 1, "H₂O": 5}, "free_energy_kJ_per_mol": 11}]}, "its_clusters_with_outer_waters": [{"hydrogen_bonds_given_to_the_outer_waters": 9, "hydrogen_bonds_taken_from_them": 7, "ωB97M-V_charge_on_them_e": 0.22, "B3LYP-D4_bonds_to_the_centre_Å": {"ring N (like atom 2) of CH₂N₅": [2.265], "H₂O": [2.192, 2.202, 2.234, 2.255, 2.268]}, "ωB97M-V_chemical_potential_less_that_with_no_outer_waters_kJ_per_mol": -19.8}], "the_first_cluster's_B3LYP-D4_atoms_Å": "Mn 0.000 0.000 0.000; N 3.169 1.223 4.273; C 1.976 1.032 3.611; N 1.815 1.156 2.289; N 0.554 0.749 2.064; N -0.009 0.410 3.186; N 0.853 0.576 4.189; H 3.070 1.426 5.267; H 3.807 1.869 3.811; O -0.197 -0.688 -2.072; O -2.183 -0.045 0.284; O 2.253 -0.052 -0.261; O 0.024 2.123 -0.760; O 0.105 -2.103 0.746; H -0.861 -0.204 -2.621; H -0.420 -1.648 -2.104; H -2.478 -0.098 1.225; H -2.590 0.760 -0.107; H 2.538 0.286 -1.154; H 2.594 0.571 0.407; H 0.277 2.200 -1.713; H 0.678 2.683 -0.268; H 1.003 -2.294 1.118; H -0.565 -2.414 1.411; O 0.556 2.181 -3.444; H -0.324 1.777 -3.651; H 0.576 3.040 -3.891; O -2.688 2.243 -1.130; H -3.209 3.038 -0.940; H -1.751 2.463 -0.916; O -2.599 -0.409 2.954; H -1.692 -0.063 3.188; H -3.229 -0.002 3.566; O -1.855 0.953 -3.459; H -2.350 1.432 -2.759; H -2.503 0.683 -4.153; O -1.825 -2.969 2.427; H -2.212 -2.116 2.740; H -1.484 -3.401 3.225; O -0.492 -3.375 -1.629; H -0.281 -3.071 -0.714; H -1.393 -3.728 -1.575; O 3.943 -1.547 3.761; H 4.902 -1.681 3.709; H 3.833 -0.598 4.000; O 1.909 3.472 0.682; H 2.081 2.700 1.272; H 2.724 3.586 0.170; O 2.850 0.790 -2.741; H 3.595 1.406 -2.815; H 2.065 1.296 -3.055; O 0.234 -0.014 6.844; H 0.465 0.176 5.898; H 0.519 -0.929 6.988; O 2.734 -2.328 1.366; H 3.134 -2.013 2.210; H 2.813 -1.577 0.744; O -3.551 0.148 -5.468; H -4.281 0.762 -5.647; H -3.987 -0.696 -5.269"}, {"species": "[Mn(CH₂N₅)(OH)(H₂O)₄]", "spin": "sextet", "spins_tried": ["sextet"], "ωB97M-V_⟨S²⟩": 8.753, "coordination_number": 6, "shape": "distorted octahedral", "opposite_each_other": ["H₂O and H₂O", "H₂O and H₂O", "OH and ring N (like atom 1) of CH₂N₅"], "bonds_to_the_centre": [{"donor": "ring N (like atom 1) of CH₂N₅", "B3LYP-D4_lengths_Å": [2.181], "ωB97M-V_bond_orders": [0.21]}, {"donor": "OH", "B3LYP-D4_lengths_Å": [2.022], "ωB97M-V_bond_orders": [0.31]}, {"donor": "H₂O", "B3LYP-D4_lengths_Å": [2.262, 2.294, 2.318, 2.454], "ωB97M-V_bond_orders": [0.14, 0.12, 0.12, 0.08]}], "ωB97M-V_charges_e": {"Mn": 1.42, "CH₂N₅": -0.81, "H₂O, on average": 0.04, "OH": -0.76}, "ωB97M-V_spin_on_the_centre": 4.79, "most_positive_proton": {"on": "O", "ωB97M-V_charge_e": 0.428, "B3LYP-D4_bond_length_Å": 0.97}, "ωB97M-V_levels_eV": {"highest filled": -8.477, "lowest empty": 0.575}, "ωB97M-V_dipole_D": 11.19, "ωB97M-V_SMD_solvation_energy_kJ_per_mol": -169.9, "B3LYP-D4_zero_point_energy_kJ_per_mol": 424.1, "symmetry_number": 4, "searched": {"relaxations by the learned potential": 220, "constitutions ranked by DFT": 32, "forms that DFT began to relax": 9}, "other_forms": [{"form": "[Mn(CH₂N₅)(OH)(H₂O)₃]", "spin": "sextet", "shape": "trigonal bipyramidal", "donors": {"ring N (like atom 1) of CH₂N₅": 1, "H₂O": 3, "OH": 1}, "free_energy_above_it_with_no_outer_waters_kJ_per_mol": {"ωB97M-V": -8.6, "PBE0-D3(BJ)": -12.7, "r²SCAN-D4": -7.6, "LC-ωPBE-D3(BJ)": -14.5}}, {"form": "[Mn(CH₂N₅)(OH)(H₂O)₂]", "spin": "sextet", "shape": "tetrahedral", "donors": {"ring N (like atom 2) of CH₂N₅": 1, "OH": 1, "H₂O": 2}, "free_energy_above_it_with_no_outer_waters_kJ_per_mol": {"ωB97M-V": 5.8, "PBE0-D3(BJ)": -4.6, "r²SCAN-D4": 2.7, "LC-ωPBE-D3(BJ)": -8.2}}], "B3LYP-D4_harmonic_wavenumbers_cm⁻¹": "78i 32 47 58 65 73 89 94 106 108 117 146 154 159 172 187 225 236 261 284 302 325 330 343 358 377 431 436 438 454 465 516 618 651 663 696 724 754 787 1049 1110 1125 1152 1188 1309 1488 1542 1570 1578 1579 1590 1609 3510 3525 3577 3582 3620 3756 3806 3806 3809 3824 3834", "B3LYP-D4_atoms_Å": "Mn 0.000 0.000 0.000; N 2.817 -1.127 -1.874; C 2.760 -1.559 -0.563; N 1.837 -1.133 0.312; N 2.041 -1.864 1.430; N 3.032 -2.679 1.227; N 3.520 -2.516 -0.019; H 2.638 -0.129 -1.991; H 3.655 -1.425 -2.370; O -0.793 -1.486 1.510; O -0.138 -1.346 -1.882; O 0.529 1.373 1.760; O -1.479 1.187 -0.702; O 1.124 1.590 -1.493; H -1.327 -1.142 2.243; H 0.026 -1.838 1.917; H -0.648 -0.958 -2.611; H 0.768 -1.465 -2.238; H 0.490 2.322 1.561; H 1.418 1.228 2.123; H -1.935 1.740 -0.053; H 1.646 2.261 -1.027; H 0.199 1.922 -1.470", "forms_compared_with_outer_waters": {"about": "Each is from its own search, and as DFT left it. Their free energies are by ωB97M-V and the learned potential's vibrations, and are unsure by about 10 kJ/mol. ", "forms": [{"form": "[Mn(CH₂N₅)(OH)(H₂O)₄]", "spin": "sextet", "shape": "octahedral", "donors": {"ring N (like atom 1) of CH₂N₅": 1, "H₂O": 4, "OH": 1}, "free_energy_kJ_per_mol": 0}, {"form": "[Mn(CH₂N₅)(OH)(H₂O)₃]", "spin": "sextet", "shape": "trigonal bipyramidal", "donors": {"ring N (like atom 1) of CH₂N₅": 1, "H₂O": 3, "OH": 1}, "free_energy_kJ_per_mol": 14}]}, "its_clusters_with_outer_waters": [{"hydrogen_bonds_given_to_the_outer_waters": 7, "hydrogen_bonds_taken_from_them": 8, "ωB97M-V_charge_on_them_e": -0.18, "B3LYP-D4_bonds_to_the_centre_Å": {"ring N (like atom 1) of CH₂N₅": [2.245], "OH": [2.099], "H₂O": [2.212, 2.25, 2.32, 2.342]}, "ωB97M-V_chemical_potential_less_that_with_no_outer_waters_kJ_per_mol": -39.2}], "the_first_cluster's_B3LYP-D4_atoms_Å": "Mn 0.000 0.000 0.000; N 2.878 -1.445 -1.713; C 2.751 -1.757 -0.377; N 1.798 -1.271 0.437; N 2.006 -1.880 1.616; N 3.014 -2.688 1.522; N 3.512 -2.643 0.276; H 2.445 -0.550 -1.952; H 3.836 -1.511 -2.055; O -1.173 -1.387 1.444; O -0.577 -1.213 -1.757; O 0.618 1.257 1.876; O -1.685 1.218 -0.282; O 1.413 1.170 -1.303; H -2.101 -1.040 1.431; H -0.839 -1.221 2.351; H -1.405 -0.866 -2.155; H -0.654 -2.205 -1.709; H 0.011 1.990 2.062; H 0.573 0.660 2.664; H -1.574 2.172 -0.171; H 2.088 1.579 -0.712; H 1.021 1.906 -1.842; O -2.651 0.428 -2.530; H -3.602 0.265 -2.452; H -2.346 0.824 -1.638; O 3.760 -5.735 -2.398; H 4.265 -5.972 -3.190; H 4.409 -5.277 -1.804; O 3.038 2.054 0.755; H 2.272 1.782 1.309; H 3.717 1.383 0.923; O -0.603 -3.894 -1.652; H -0.511 -4.075 -0.686; H 0.295 -4.003 -2.051; O -3.515 -0.058 1.085; H -3.794 0.437 1.869; H -2.883 0.553 0.587; O 5.393 -4.404 -0.658; H 4.753 -3.718 -0.308; H 6.098 -3.899 -1.090; O 1.702 -5.076 2.378; H 2.321 -4.326 2.235; H 1.616 -5.147 3.341; O 0.476 -0.825 3.595; H 1.129 -1.326 3.028; H 0.696 -1.004 4.520; O -0.633 -4.148 1.081; H 0.178 -4.407 1.572; H -0.788 -3.200 1.277; O -1.579 2.030 -4.423; H -2.028 1.415 -3.786; H -1.177 1.454 -5.091; O 1.802 -3.854 -2.957; H 2.153 -3.002 -2.614; H 2.504 -4.519 -2.763; O 0.284 3.150 -2.766; H -0.359 2.764 -3.415; H 0.925 3.640 -3.303"}], "run_times": ["a search by a learned potential (OrbMol-v2, with a cheap continuum), with single points by B3LYP-D4 in C-PCM water in PySCF (27 atoms): 650 s on 16 vCPUs (AMD EPYC).", "relaxation of the likeliest forms by B3LYP-D4 in C-PCM water, in PySCF, 4 runs (23 to 27 atoms): 280 to 1,162 s each on 16 vCPUs (AMD EPYC).", "a search by a learned potential (OrbMol-v2, with a cheap continuum), with single points and forces by B3LYP-D4 in C-PCM water in PySCF, 3 runs (23 to 27 atoms): 781 to 923 s each on 16 vCPUs (AMD EPYC, Intel Xeon).", "a search by a learned potential (OrbMol-v2, with a cheap continuum), with single points by B3LYP-D4 in C-PCM water in PySCF (3 atoms): 18 s on 8 vCPUs (AMD EPYC).", "relaxation of the likeliest forms by B3LYP-D4 in C-PCM water, in PySCF (3 atoms): 17 s on 4 vCPUs (AMD EPYC).", "vibrations by B3LYP-D4 in C-PCM water, in PySCF (3 atoms): 5 s on 4 vCPUs (AMD EPYC).", "def2-TZVPD single points in PySCF, in four functionals in SMD water, and in ωB97M-V also in C-PCM and a vacuum, 9 runs (3 to 24 atoms): 11 to 1,232 s each on 4 vCPUs (AMD EPYC, Intel Xeon).", "def2-TZVPD single points in PySCF, in four functionals in SMD water, and in ωB97M-V also in C-PCM and a vacuum (27 atoms): 801 s on 8 vCPUs (Intel Xeon).", "vibrations by B3LYP-D4 in C-PCM water, in PySCF, 6 runs (17 to 24 atoms): 527 to 1,094 s each on 16 vCPUs (AMD EPYC).", "a search of outer waters by a learned potential (OrbMol-v2, with a cheap continuum), 4 runs (56 to 60 atoms): 704 to 1,566 s each on 32 vCPUs (AMD EPYC, Intel Xeon).", "relaxation with outer waters by B3LYP-D4 in C-PCM water, in PySCF, 4 runs (56 to 60 atoms): 962 to 1,388 s each on 32 vCPUs (AMD EPYC, Intel Xeon).", "def2-TZVPD single points in PySCF, in three functionals in SMD water, 4 runs (56 to 60 atoms): 1,286 to 1,551 s each on 32 vCPUs (AMD EPYC).", "vibrations with outer waters by B3LYP-D4 in C-PCM water, in PySCF, 10 runs (59 to 60 atoms): 1,833 to 2,920 s each on 32 vCPUs (AMD EPYC, Intel Xeon).", "relaxation of the likeliest forms by B3LYP-D4 in C-PCM water, in PySCF (20 atoms): 348 s on 8 vCPUs (AMD EPYC)."]}